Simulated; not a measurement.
{"formula": "CaPtAgGa2", "space_group": "P4/nmm", "property": "orbital make-up of the electronic states", "method": {"name": "r²SCAN, with Löwdin's projections of the states", "program": "our DFT code", "known_error": "In our tests on 61 crystals, our DFT code and VASP agreed within 0.05 eV on a centre and 1 point on a share nine times in ten, but another choice of orbitals often changes a share by 10 to 60% of itself, and typically moves a centre by 0.1 eV, or by 0.3 for an early metal's d and 0.7 for a metal's p."}, "notes": ["Our DFT code projects the states on free atoms' orbitals, made orthogonal by Löwdin's method, and our own script averages over energy, so counts and shares are approximate.", "A shell's centre is the mean energy of the middle 80% of its filled states, over all its element's atoms, and its marks are the means around their 10% and 90% points. Its count includes its share of the bonds, so a formally empty shell has one too.", "Energies are from the Fermi level, and states are counted down to −12 eV, or −17 for Ga 4s and Ga 4p. A shell may have gaps between its marks, so its centre is a mean and needn't be a level. Weight in a distant band can pull a mark far out, and the centre too.", "Densities of states are of both spins, and are converged to about 5%, except beside narrow peaks and in dips. Those at the Fermi level are averaged over about 0.1 eV, so beside a steep edge they take in its tail.", "The rest of the states lies in shells that aren't named, such as most elements' outer s, or in no orbital, as between the atoms. Most metals' empty p shells aren't projected on, so their neighbours' counts and shares take in part of that weight.", "The empty d shell of Ca is projected on for the shares, and not for the counts.", "The d shell of Ca is wide enough to take in part of the neighbours' states, so its weight at the Fermi level can be too high.", "These states are calculated without spin–orbit coupling, which would split Pt 5d."], "values": {"filled_shells": {"Pt 5d": {"electrons_per_atom": 9.1, "centre_eV": -3.7, "lower_mark_eV": -5.2, "upper_mark_eV": -2.3}, "Ag 4d": {"electrons_per_atom": 9.8, "centre_eV": -5.2, "lower_mark_eV": -6.1, "upper_mark_eV": -4.3}, "Ga 4s": {"electrons_per_atom": 1.4, "centre_eV": -6.59, "lower_mark_eV": -9.0, "upper_mark_eV": -1.6}, "Ga 4p": {"electrons_per_atom": 2.4, "centre_eV": -3.02, "lower_mark_eV": -6.6, "upper_mark_eV": -0.4}}, "states_at_the_fermi_level_per_eV_per_atom": 0.48, "mean_states_per_eV_per_atom_in_ranges_from_the_fermi_level": {"−1.5 to 0 eV": 0.41, "−0.3 to 0 eV": 0.47, "0 to 0.3 eV": 0.45, "0 to 1.5 eV": 0.4}, "shares_at_the_fermi_level_percent": {"Ga 4p": 52, "Ca 3d": 19, "Pt 5d": 12, "Ga 4s": 5, "Ag 4d": 3, "the rest": 10}, "states_at_the_fermi_level_per_eV_per_atom_of_its_element": {"Ca 3d": 0.45, "Pt 5d": 0.28, "Ag 4d": 0.074, "Ga 4s": 0.054, "Ga 4p": 0.62}}, "structure": {"origin_choice": 2, "cell": {"a": 4.26, "c": 10.816}, "sites": [["Ca", "2c", 0.25, 0.25, 0.262], ["Pt", "2c", 0.25, 0.25, 0.6274], ["Ag", "2a", 0.75, 0.25, 0], ["Ga", "2b", 0.75, 0.25, 0.5], ["Ga", "2c", 0.25, 0.25, 0.8543]], "relaxed_in": "r²SCAN", "starting_structure": "a calculated one from the Open Quantum Materials Database"}, "ground_state": {"method": "r²SCAN", "program": "our DFT code", "energy_above_hull_meV_per_atom": 24, "magnetic_order": "none"}, "notes_on_the_results": {"notes": ["Within 1.5 eV of the Fermi level the density of states, per eV and atom and averaged over about 0.1 eV, is highest (0.48) at −0.05 eV. Within 1.5 eV of the Fermi level it is lowest (0.26) at the upper end of that range."]}, "run_times": {"this_property": ["Our DFT code, r²SCAN single point with density of states, 2 runs (10 atoms, 256 k-points, 1,536-point k-mesh for the density of states): 20 to 23 s each on 16 vCPUs (AMD EPYC).", "Of these, the runs added for the analysis of the shells (methods run: r²SCAN) used 5.3 vCPU-minutes.", "Of these, the runs added for the analysis of the Fermi level (methods run: r²SCAN) used 6.1 vCPU-minutes.", "A calculation may also rest on runs that weren't added for it."]}}